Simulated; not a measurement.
{"formula": "Sr2BiS4", "space_group": "Pbam", "property": "relaxed structure and formation energy", "method": {"name": "r²SCAN+rVV10", "program": "dft"}, "notes": ["A learned potential took the relaxation's first steps, and DFT finished it. No distortion of lower symmetry was looked for, except any that an order of spins or orbitals brings, so the crystal may be unstable against one.", "The values with spin–orbit coupling rest on a further run, with no atom moved. All the others leave it out. In our tests on four compounds of Pb, formation energies lay 0.12 eV per atom below measured enthalpies on average without the coupling, and 0.03 below with it.", "The hull is built from a list of measured and predicted phases of these elements, in the same method. Most of those were relaxed by a learned potential and then loosely by DFT, which in a few left the potential's cell as it was.", "Without spin–orbit coupling, which lowers free atoms of Tl, Pb, Bi and Po, the cohesive energy is too high.", "The states at the Fermi level are averaged over about 0.1 eV.", "A label such as S1 counts that element's sites, in the structure's order.", "The formation energy is relative to fcc Sr (ferromagnetic in r²SCAN+rVV10, unlike the real metal; the moments lower that metal by about 8 meV per Sr atom), rhombohedral Bi and orthorhombic S₈.", "Our list of phases has no other structure of this formula, so none was compared."], "structure": {"cell": {"a": 7.471, "b": 11.699, "c": 4.213}, "sites": [["Sr", "4g", 0.0932, 0.3167, 0], ["Bi", "2b", 0, 0, 0.5], ["S", "4g", 0.2318, 0.055, 0], ["S", "4h", 0.1319, 0.7882, 0.5]], "relaxed_in": "r²SCAN+rVV10", "before_relaxation": {"source": "a calculated one from the Alexandria database", "space_group": "Pbam", "cell": {"a": 7.55, "b": 11.792, "c": 4.262}, "sites": [["Sr", "4g", 0.0948, 0.3156, 0], ["Bi", "2b", 0, 0, 0.5], ["S", "4g", 0.2316, 0.0547, 0], ["S", "4h", 0.1315, 0.7871, 0.5]]}}, "values": {"formation_energy_eV_per_atom": -1.499, "energy_above_hull_meV_per_atom": 104, "cohesive_energy_eV_per_atom": 4.18, "band_gap_eV": 0.0, "states_at_fermi_level_per_eV_per_atom": 0.53, "unenhanced_sommerfeld_coefficient_mJ_per_K2_per_mol_of_atoms": 1.26, "density_g_per_cm3": 4.62, "volume_Å3_per_atom": 26.3, "magnetic_order": "none", "formation_energy_with_spin_orbit_eV_per_atom": -1.451, "band_gap_with_spin_orbit_eV": 0.0, "states_at_fermi_level_with_spin_orbit_per_eV_per_atom": 0.53, "dimensions_of_bonding": 3, "is_polar": false, "nearest_neighbours_Å": {"Bi–S": 2.67, "Sr–S": 2.96}, "neighbours": {"Sr": "7 S at 2.96 to 3.23 Å", "Bi": "6 S (2 at 2.67 and 4 at 2.80 Å) [BiS₆ octahedron, angles 83 to 97°]", "S1": "2 Bi at 2.80 Å and 3 Sr (1 at 3.08, 1 at 3.09 and 1 at 3.23 Å)", "S2": "1 Bi at 2.67 Å and 4 Sr at 2.96 Å"}, "lowest_mixture_of_other_formulas": [{"formula": "SrBiS3", "space_group": "P2_12_12_1", "share_of_atoms": 0.714, "formation_energy_eV_per_atom": -1.249, "structure_is_by_analogy": true}, {"formula": "SrS", "space_group": "Fm-3m", "share_of_atoms": 0.286, "formation_energy_eV_per_atom": -2.489, "structure_is_from": "the Materials Project"}], "energy_above_that_mixture_meV_per_atom": 104}, "notes_on_the_results": {"notes": ["Through its 7 S, Sr shares faces with 2 Sr, edges with 3 Sr and 4 Bi, and corners with 6 Sr and 2 Bi. Through its 6 S, Bi shares edges with 8 Sr and 2 Bi, and corners with 4 Sr.", "No moments survive from a start with parallel spins."], "on_the_method": {"known_error": "On compounds with a large volume per atom in our tests, it missed measured formation enthalpies by 0.06 eV per atom and volumes by 1.7% on average. Its competing phases and elements may have used any of our builds. Put on one zero, their energies agreed within 0.13 meV per atom in nine of ten, but about one magnetic run in fifty ended in another state."}}, "run_times": {"relaxation_and_ground_state": ["The learned potential PET-MAD, first guess at the structure, which DFT may not use (14 atoms): 10 s on 4 vCPUs (AMD EPYC).", "r²SCAN+rVV10 single point (14 atoms, 30 k-points, spin-polarised): 19 s on 4 vCPUs (Intel Xeon).", "r²SCAN+rVV10 single point, 3 runs (14 atoms): from 5 s (135 k-points, light settings) to 10 s (240 k-points) on 16 vCPUs, summing to 22 s.", "r²SCAN+rVV10 relaxation (14 atoms, 120 k-points, 5 steps): 17 s on 16 vCPUs (Intel Xeon).", "r²SCAN+rVV10 single point with band energies (14 atoms, 120 k-points, bands at 126 k-points): 18 s on 16 vCPUs (Intel Xeon).", "r²SCAN+rVV10 single point with density of states (14 atoms, 72 k-points, 576-point k-mesh for the density of states): 11 s on 16 vCPUs (AMD EPYC).", "r²SCAN+rVV10+SOC single point with density of states (14 atoms, 72 k-points, 576-point k-mesh for the density of states): 44 s on 16 vCPUs (Intel Xeon).", "Together these used 32 vCPU-minutes."]}}